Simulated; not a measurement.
{"formula": "C12H12HgI2N2", "space_group": "P-1", "property": "refractive index and optical absorption", "method": {"name": "r²SCAN+rVV10 by independent particles, moved to HSE06's gap, without excitons, local fields, phonons or spin–orbit coupling", "program": "dft", "known_error": "In our tests on three crystals of molecules or rare-gas atoms the refractive index was 6 to 9% too high, partly because their relaxed cells are denser than the measured ones."}, "notes": ["Local fields, which are strong in a molecule or a molecular ion, would lower the index most along its bonds, and can halve the birefringence. If p, d or f levels of Hg and I form a band edge, spin–orbit coupling mixes them, which can brighten a weak or forbidden transition, though not one that parity forbids, and can shrink the spread between polarisations.", "The onsets rest on HSE06's gap, which is too narrow in such crystals, and leave out excitons, which lower a real edge and so take back much of that error, or reverse it. In our two tests, that gap lay 0.3 and 0.4 eV above the measured edge of absorption.", "Coordinates of k are in the reciprocal axes of the conventional cell.", "The remaining notes are on the crystal's structure and ground state.", "In a crystal of molecules, the gap in r²SCAN+rVV10 was typically 35 to 45% narrower than by G₀W₀ in our tests.", "With spin–orbit coupling a gap in r²SCAN+rVV10 is usually too narrow, so it needn't be nearer the real one than the gap without."], "caution": "Some of these results are doubtful; see the notes after them.", "values": {"refractive_index_at_long_wavelengths": 1.94, "electronic_permittivity": 3.75, "refractive_index_at_589_nm": 2.02, "refractive_index_at_589_nm_by_polarisation": {"at 28° from a": 1.84, "at 11° from c": 2.03, "at 33° from b": 2.17}, "birefringence_at_long_wavelengths": 0.28, "birefringence_at_589_nm": 0.327, "abbe_number": 15, "onset_of_direct_absorption_at_1_per_μm_eV": 3.54, "onset_above_band_gap_eV": 0.34, "onset_of_direct_absorption_at_10_per_μm_eV": 3.9, "direct_absorption_at_589_nm_per_μm": 0, "efficiency_of_an_ideal_solar_cell_0.5_μm_thick_by_direct_absorption_percent": 1.3}, "structure": {"cell": {"a": 7.862, "b": 10.273, "c": 9.886, "alpha": 69.35, "beta": 86.47, "gamma": 72.94}, "sites": [["N", "2i", 0.164, 0.3009, 0.4148], ["N", "2i", 0.2858, 0.5322, 0.2834], ["H", "2i", -0.0049, 0.1986, 0.9033], ["H", "2i", 0.0742, 0.014, 0.6682], ["H", "2i", 0.1028, 0.1254, 0.4006], ["H", "2i", 0.0982, 0.0195, 0.9048], ["H", "2i", 0.2028, 0.3727, 0.7159], ["H", "2i", 0.2264, 0.1254, 0.9314], ["H", "2i", 0.2531, 0.5632, 0.6117], ["H", "2i", 0.2385, 0.8584, 0.535], ["H", "2i", 0.3718, 0.6651, 0.1001], ["H", "2i", 0.4246, 0.8269, 0.2182], ["H", "2i", 0.4311, 0.8823, 0.4386], ["H", "2i", 0.445, 0.7366, 0.606], ["Hg", "2i", 0.2145, 0.3909, 0.1566], ["C", "2i", 0.1059, 0.1164, 0.6224], ["C", "2i", 0.1223, 0.177, 0.4749], ["C", "2i", 0.1121, 0.1287, 0.8715], ["C", "2i", 0.132, 0.1879, 0.7124], ["C", "2i", 0.1783, 0.3165, 0.648], ["C", "2i", 0.1952, 0.37, 0.4987], ["C", "2i", 0.2537, 0.5016, 0.4247], ["C", "2i", 0.2799, 0.5878, 0.498], ["C", "2i", 0.3467, 0.6454, 0.2138], ["C", "2i", 0.341, 0.7079, 0.4261], ["C", "2i", 0.376, 0.7357, 0.2804], ["C", "2i", 0.3672, 0.8015, 0.5045], ["I", "2i", 0.1611, 0.6231, 0.8811], ["I", "2i", 0.4557, 0.1401, 0.148]], "relaxed_in": "r²SCAN+rVV10", "starting_structure": "a measured one from the Crystallography Open Database"}, "ground_state": {"method": "r²SCAN+rVV10", "program": "dft", "energy_above_hull_meV_per_atom": 178, "magnetic_order": "none"}, "notes_on_the_results": {"notes": ["Every transition is moved up by 0.73 eV, which makes the least direct gap 3.31 eV, as in HSE06. The band gap in HSE06 is 3.20 eV, and without phonons nothing is absorbed between the two.", "The transition across r²SCAN+rVV10's least direct gap, at a point near k = (0.23, 0.44, −0.14), is forbidden or nearly so: its Kane energy 2|p|²/m is under 0.01 eV. The first transition at that point whose mean Kane energy is 1 eV or more lies 1.15 eV higher.", "Some polarisation reaches 1 per μm at 3.33 eV, and at 3.60 eV all of them do, a spread of 0.28 eV. The first polarisation lies at 51° from a and the last at 47° from c, 20° apart. In between, the strongest absorption falls back to 0.06 per μm, at 3.47 eV.", "Up to 10 eV, the mean ε₂, smoothed by 0.1 eV, has peaks of 7.1 at 4.5 eV, 4.7 at 5.8 eV, 2.5 at 6.8 eV and 3.1 at 8.4 eV.", "Spin–orbit coupling, which is left out, narrows the least direct gap by 0.19 eV, and may move the onsets by as much.", "The remaining notes are on the crystal's structure and ground state.", "The crystal's relaxation moved far from the starting structure.", "Its volume ends 7% smaller and its cell's a ends 7% shorter than in the measured structure from which it began. The calculation leaves out thermal and zero-point expansion."]}, "run_times": {"this_property": ["HSE06 single point with band energies (58 atoms, 12 k-points, bands at 7 k-points): 67 s on 32 vCPUs (Intel Xeon).", "r²SCAN+rVV10 single point with independent-particle optics (58 atoms, 36 k-points, 283 bands, k·p interpolation between the k-points): 2.0 min on 16 vCPUs (Intel Xeon).", "r²SCAN+rVV10 single point with independent-particle optics (58 atoms, 36 k-points, 1 k-point for the optics, 87 empty bands): 29 s on 16 vCPUs (AMD EPYC).", "Together these used 75 vCPU-minutes."]}}